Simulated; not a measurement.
{"formula": "SrNiSi3", "space_group": "I4mm", "property": "electron–phonon coupling and superconductivity", "method": {"name": "Harmonic phonons and their coupling to the electrons by linear response in r²SCAN, without spin–orbit coupling, and then the isotropic Eliashberg equations, with an assumed μ* of 0.13, the conventional value (arXiv:cond-mat/9604124), which we take at the phonons' root mean square energy", "program": "dft", "known_error": "In our tests on 39 superconductors it gave 0.3 to 5.5 times the measured transition temperature, and typically 1.3 times, on 20 its λ was typically 1.5 times the value inferred from experiment, and a few metals that hardly superconduct, or don't, got transitions of up to 12 K."}, "notes": ["The mesh of phonons stands for a supercell 12 Å wide. The electrons' smearing of 0.4 eV, with which the phonons were calculated, can hide a weak charge-density wave. For the sums over the Fermi surface, the phonons and their coupling were interpolated onto a much denser mesh.", "Our own script gets the gap at 0 K, which is Δ and not 2Δ, from the isotropic transition by Mitrović's fit, the coherence length from that gap, and the penetration depth from λ and the plasma energy, as means over directions for a crystal without defects."], "structure": {"cell": {"a": 4.175, "c": 9.765}, "sites": [["Sr", "2a", 0, 0, 0], ["Ni", "2a", 0, 0, 0.3543], ["Si", "2a", 0, 0, 0.5969], ["Si", "4b", 0, 0.5, 0.2492]], "relaxed_in": "r²SCAN", "starting_structure": "a calculated one from the Materials Project"}, "values": {"electron_phonon_coupling_lambda": 0.44, "lambda_by_the_element_that_moves": {"Sr": 0.09, "Ni": 0.08, "Si": 0.27}, "three_lowest_branches_share_of_lambda_percent": 22, "most_strongly_coupled_share_of_the_zone_that_gives_half_of_lambda_percent": 38, "superconducting_temperature_K": 0.83, "superconducting_temperature_at_other_mu_star_K": {"0.10": 1.7, "0.16": 0.33}, "superconducting_temperature_anisotropic_K": 1.0, "superconducting_temperature_by_mcmillans_formula_K": 0.97, "superconducting_temperature_by_allen_and_dynes_formula_K": 0.98, "superconducting_gap_meV": 0.13, "gap_spread_percent": 66, "london_penetration_depth_nm": 49, "coherence_length_nm": 800, "sommerfeld_coefficient_with_phonon_enhancement_mJ_per_K2_per_mol_of_formula_units": 5.4, "states_of_both_spins_at_fermi_level_per_eV_per_atom": 0.32, "plasma_energy_eV": 4.9, "root_mean_square_fermi_speed_1e6_m_per_s": 0.7, "coupling_weighted_logarithmic_mean_phonon_energy_meV": 24, "coupling_weighted_root_mean_square_phonon_energy_meV": 28, "lambda_times_mean_square_phonon_energy_meV2": 350, "phonon_energy_below_which_half_of_lambda_lies_meV": 24, "highest_phonon_energy_meV": 44}, "ground_state": {"method": "r²SCAN", "program": "dft", "energy_above_hull_meV_per_atom": 15, "magnetic_order": "none"}, "notes_on_the_results": {"notes": ["The anisotropic transition temperature is from equations that let the gap vary over the Fermi surface, and follow the density of states away from the Fermi level. At a quarter of that temperature, the middle 90% of the states at the Fermi level have gaps of 0.11 to 0.20 meV, a spread of 66% of their mean.", "With an eighth of the points on the mesh for the Fermi surface, λ comes out 1% higher, and the transition within 0.1 K. The full mesh's density of states is within 3% of the converged one. The phonons' own mesh wasn't refined. At q = (0.5, 0, 0.5) in the reciprocal axes of the cell that is given, where a distortion would double the primitive cell, the phonons are merely interpolated, so an instability there could be missed."]}, "run_times": {"this_property": ["r²SCAN single point, 2 runs (5 atoms): 3 s (128 k-points) and 13 s (1,125 k-points) on 4 vCPUs (AMD EPYC).", "r²SCAN relaxation (5 atoms, 512 k-points, 2 steps): 10 s on 4 vCPUs (AMD EPYC).", "r²SCAN DFPT electron–phonon coupling with its ground state, Boltzmann resistivity and Eliashberg equations (5 atoms, 432 k-points, 16-point q-mesh, 8,192-point fine k- and q-mesh): 37 min on 16 vCPUs (AMD EPYC).", "Together these used 9.9 vCPU-hours."]}}